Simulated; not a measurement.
{"title": "Al in place of Ga, by its depth in GaAs(110), strained by +3.0% in its plane", "sort": "surface segregation", "process": "epitaxy on GaAs from the vapour, or its doping, pretreatment or contamination", "equation": "Al (deep) + Ga (shallow) → Al (shallow) + Ga (deep)", "surface": "GaAs(110), strained by +3.0% in its plane: unreconstructed, and the face of cleavage rather than the usual one of growth. It is clean.", "series": [{"series": "surface segregation, as the strain changes (dopant: Al; its sublattice: cation sites; crystal: GaAs; face: (110); cover: none)", "what_changes": "the strain", "here": "strained by +3.0% in its plane"}, {"series": "surface segregation, as the face changes (dopant: Al; its sublattice: cation sites; crystal: GaAs; cover: none; strain: strained by +3.0% in its plane)", "what_changes": "the face", "here": "(110)"}, {"series": "surface segregation, as the dopant changes (its sublattice: cation sites; crystal: GaAs; face: (110); cover: none; strain: strained by +3.0% in its plane)", "what_changes": "the dopant", "here": "Al"}], "method": {"slab": "The slab has 9 atomic layers, and was built, before its strain, at the bulk's r²SCAN+rVV10 lattice constants. Its lowest layer is held, as is the underside's ending of H. The top's reconstruction and cover were chosen, and weren't tested against others. The dopant was relaxed from the lattice's sites. No other form, such as an interstitial, was searched for. For this record DFT relaxed all but the 24 held atoms of the slab's 120 (AlGa₅₃As₅₄H₁₂), in a periodic cell of 12.34 by 11.63 Å at 90° (1.44 nm²) that is 30 Å high.", "dft": "Plane-wave PAW DFT in our DFT code, with a cutoff of 510 eV (around which the plane waves fade out), a 2×2 mesh of k-points shifted from Γ by 0.5 and 0.5 of a step, Gaussian smearing of 0.02 eV and a dipole correction. Structures were converged on r²SCAN+rVV10's own forces, to 0.03 eV/Å unless a doubt says otherwise, by our optimiser, in which a learned potential only chooses the next point. Each energy is then a single point with a search for lower electronic states, magnetic ones included. The values in HSE06-D3(BJ), rev-vdW-DF2, RPBE and ωB97M-V are such single points on r²SCAN+rVV10's structures, and not those methods' own minima or saddles. RPBE has no dispersion term, so can put a state that dispersion binds, as it does a large adsorbed molecule, far too high.", "search": "Each slab was relaxed by DFT from the built lattice, with no search for rebuilt forms, so a lower form may exist."}, "known_errors": ["This sort of step missed our check against measurements. Against 6 measured segregation enthalpies on Si(001) and Ge(001), r²SCAN+rVV10 was off by 0.29 eV on average (53% of their mean size), and too low in 4. On the same structures the error was 0.30 eV (53%) in HSE06-D3(BJ), 0.26 eV (47%) in rev-vdW-DF2, 0.28 eV (51%) in RPBE. Of 9 differences over 0.3 eV between those cases, r²SCAN+rVV10 had the right sign in 8, and was off by 0.39 eV (72%) on average. The references are all one laboratory's, from growth that may not have reached equilibrium, and no compound was checked.", "On our structures, mostly of non-metals, VASP's single points repeated 133 of r²SCAN+rVV10's barriers to 0.008 eV on average (1% of their mean size), and 159 reaction energies to 0.012 eV (1%). A finer k-mesh moved such values by under 0.01 eV on average (under 1%), and by 0.17 eV at most.", "Segregation energies can depend more on the k-mesh than that average, where the dopant gives a carrier. A dopant can also give its carrier to the surface's own states, and its energy then needn't have levelled off by the deep reference's layer.", "Energies are electronic ones, extrapolated to no smearing, with no zero-point, thermal or entropy terms and no spin–orbit coupling. They hold for this slab and coverage, and the slab's size wasn't varied for this case."], "values": [{"quantity": "segregation energy to the top atomic layer", "definition": "The neutral slab's energy with the Al atom there, less that with it in the sixth atomic layer, so it's negative where the shallower site is favoured. There is one Al atom to 144 Å² of the face, so neither state is the dilute bulk's.", "eV": {"r²SCAN+rVV10": 0.21, "HSE06-D3(BJ)": 0.23, "rev-vdW-DF2": 0.23, "RPBE": 0.25, "ωB97M-V": 0.23}, "agreement": "The slab's 4 methods with dispersion agree on the sign, and span 0.02 eV, or 10% of r²SCAN+rVV10's value. RPBE, without dispersion, has the same sign as r²SCAN+rVV10."}, {"quantity": "segregation energy to the second atomic layer", "definition": "As for the value before, at this site.", "eV": {"r²SCAN+rVV10": -0.03, "HSE06-D3(BJ)": -0.04, "rev-vdW-DF2": -0.01, "RPBE": -0.03, "ωB97M-V": -0.03}, "agreement": "The slab's 4 methods with dispersion agree on the sign, and span 0.03 eV."}, {"quantity": "segregation energy to the third atomic layer", "definition": "As for the value before, at this site.", "eV": {"r²SCAN+rVV10": 0.01, "HSE06-D3(BJ)": 0.01, "rev-vdW-DF2": 0.01, "RPBE": 0.0, "ωB97M-V": 0.01}, "agreement": "The slab's 4 methods with dispersion agree on the sign, and span 0.00 eV."}, {"quantity": "segregation energy to the fourth atomic layer", "definition": "As for the value before, at this site.", "eV": {"r²SCAN+rVV10": 0.0, "HSE06-D3(BJ)": 0.0, "rev-vdW-DF2": 0.0, "RPBE": 0.0, "ωB97M-V": 0.0}, "agreement": "The slab's 4 methods with dispersion span 0.00 eV."}], "states": {"about": "All of these are r²SCAN+rVV10's, unless a key names another method. An atom's number is its place in the cell, and a bonded neighbour is any atom within about 1.3 times the sum of the covalent radii, which at a saddle can be a mere contact. A slab's gap and edges are those of the whole thin slab at its k-points, surface states and underside included, so they aren't the material's own. Those points omit Γ, so they can overstate even the slab's gap, and serve only to compare states. The dipole is the whole cell's, and is positive where its positive end is on top.", "each": [{"state": "Al in the top atomic layer", "formula": "AlGa₅₃As₅₄H₁₂", "forms_relaxed_by_dft": 1, "bonded_neighbours_Å": {"Al5": "As17 2.43, As3 2.46, As2 2.46"}, "bader_charges_e": {"Al5": 1.91}, "gap_eV": {"r²SCAN+rVV10": 1.63, "HSE06-D3(BJ)": 1.99}, "band_edges_from_the_vacuum_eV": {"r²SCAN+rVV10": {"highest_filled": -5.45, "lowest_empty": -3.82}, "HSE06-D3(BJ)": {"highest_filled": -5.61, "lowest_empty": -3.62}}, "dipole_e_Å": -0.16, "positions_Å": "As2 4.11 1.26 23.19; As3 8.23 1.26 23.19; Al5 6.17 2.42 22.53; As17 6.17 4.33 21.04"}, {"state": "Al in the second atomic layer", "formula": "AlGa₅₃As₅₄H₁₂", "forms_relaxed_by_dft": 1, "bonded_neighbours_Å": {"Al14": "As2 2.47, As26 2.49, As23 2.50, As22 2.50"}, "bader_charges_e": {"Al14": 2.05}, "gap_eV": {"r²SCAN+rVV10": 1.62, "HSE06-D3(BJ)": 1.98}, "band_edges_from_the_vacuum_eV": {"r²SCAN+rVV10": {"highest_filled": -5.46, "lowest_empty": -3.84}, "HSE06-D3(BJ)": {"highest_filled": -5.62, "lowest_empty": -3.64}}, "dipole_e_Å": -0.17, "positions_Å": "As2 4.11 1.27 23.19; Al14 4.11 -0.06 21.12; As22 2.06 -1.48 21.03; As23 6.17 -1.48 21.03; As26 4.11 1.38 19.09"}, {"state": "Al in the third atomic layer", "formula": "AlGa₅₃As₅₄H₁₂", "forms_relaxed_by_dft": 1, "bonded_neighbours_Å": {"Al29": "As41 2.46, As17 2.49, As26 2.51, As27 2.51"}, "bader_charges_e": {"Al29": 2.05}, "gap_eV": {"r²SCAN+rVV10": 1.62, "HSE06-D3(BJ)": 1.98}, "band_edges_from_the_vacuum_eV": {"r²SCAN+rVV10": {"highest_filled": -5.45, "lowest_empty": -3.83}, "HSE06-D3(BJ)": {"highest_filled": -5.61, "lowest_empty": -3.63}}, "dipole_e_Å": -0.16, "positions_Å": "As17 6.17 4.33 21.03; As26 4.11 1.38 19.08; As27 8.23 1.38 19.08; Al29 6.17 2.82 19.05; As41 6.17 4.31 17.09"}, {"state": "Al in the fourth atomic layer", "formula": "AlGa₅₃As₅₄H₁₂", "forms_relaxed_by_dft": 1, "bonded_neighbours_Å": {"Al38": "As26 2.46, As50 2.47, As47 2.50, As46 2.50"}, "bader_charges_e": {"Al38": 2.07}, "gap_eV": {"r²SCAN+rVV10": 1.63, "HSE06-D3(BJ)": 2.0}, "band_edges_from_the_vacuum_eV": {"r²SCAN+rVV10": {"highest_filled": -5.45, "lowest_empty": -3.82}, "HSE06-D3(BJ)": {"highest_filled": -5.62, "lowest_empty": -3.62}}, "dipole_e_Å": -0.16, "positions_Å": "As26 4.11 1.39 19.07; Al38 4.11 -0.09 17.10; As46 2.06 -1.51 17.09; As47 6.17 -1.51 17.09; As50 4.11 1.39 15.12"}, {"state": "Al in the sixth atomic layer", "formula": "AlGa₅₃As₅₄H₁₂", "forms_relaxed_by_dft": 1, "bonded_neighbours_Å": {"Al62": "As50 2.47, As74 2.47, As71 2.50, As70 2.50"}, "bader_charges_e": {"Al62": 2.06}, "gap_eV": {"r²SCAN+rVV10": 1.63, "HSE06-D3(BJ)": 2.0}, "band_edges_from_the_vacuum_eV": {"r²SCAN+rVV10": {"highest_filled": -5.45, "lowest_empty": -3.82}, "HSE06-D3(BJ)": {"highest_filled": -5.61, "lowest_empty": -3.61}}, "dipole_e_Å": -0.16, "positions_Å": "As50 4.11 1.39 15.12; Al62 4.11 -0.09 13.15; As70 2.06 -1.52 13.17; As71 6.17 -1.52 13.17; As74 4.11 1.39 11.17"}]}, "run_times": ["r²SCAN+rVV10 relaxation in our DFT code, with the learned potential PET-MAD choosing the steps, 5 runs (120 atoms): 239 to 553 s each on 16 vCPUs (Intel Xeon).", "r²SCAN+rVV10 single point in our DFT code, with a search for lower electronic states, 5 runs (120 atoms): 373 to 881 s each on 16 vCPUs (AMD EPYC, Intel Xeon, Intel Xeon 6975P-C).", "rev-vdW-DF2 single point in our DFT code, with a search for lower electronic states, 5 runs (120 atoms): 162 to 341 s each on 16 vCPUs (AMD EPYC, Intel Xeon).", "RPBE single point in our DFT code, with a search for lower electronic states, 5 runs (120 atoms): 159 to 481 s each on 16 vCPUs (AMD EPYC, Intel Xeon).", "HSE06-D3(BJ) single point in our DFT code, with a search for lower electronic states (120 atoms): 2,010 s on 32 vCPUs (Intel Xeon).", "ωB97M-V single point in our DFT code, with a search for lower electronic states, 5 runs (120 atoms): 103 to 110 s each on one H100.", "HSE06-D3(BJ) single point in our DFT code, with a search for lower electronic states, 4 runs (120 atoms): 37 to 42 s each on one H100."]}